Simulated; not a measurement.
{"formula": "CsAgLaBr5", "space_group": "C2/c", "property": "orbital make-up of the electronic states", "method": {"name": "r²SCAN+rVV10, with Löwdin's projections of the states", "program": "our DFT code", "known_error": "In our tests on 61 crystals, our DFT code and VASP agreed within 0.05 eV on a centre and 1 point on a share nine times in ten, but another choice of orbitals often changes a share by 10 to 60% of itself, and typically moves a centre by 0.1 eV, or by 0.3 for an early metal's d and 0.7 for a metal's p."}, "notes": ["Our DFT code projects the states on free atoms' orbitals, made orthogonal by Löwdin's method, and our own script averages over energy, so counts and shares are approximate.", "A shell's centre is the mean energy of the middle 80% of its filled states, over all its element's atoms, and its marks are the means around their 10% and 90% points. Its count includes its share of the bonds, so a formally empty shell has one too.", "Energies are from the valence-band top, and states are counted down to −12 eV, or −17 for Cs 5p, La 5d and Br 4p. A shell may have gaps between its marks, so its centre is a mean and needn't be a level. Weight in a distant band can pull a mark far out, and the centre too.", "The shares of the highest filled and the lowest empty state are means over any states that are degenerate with them. Those within 0.3 eV can differ, since a flatter band nearby can outweigh that state.", "The rest of the states lies in shells that aren't named, such as most elements' outer s, or in no orbital, as between the atoms. At the lowest empty state it is so large that the named shells are a poor description. Most metals' empty p shells aren't projected on, so their neighbours' counts and shares take in part of that weight.", "The empty d shell of Cs isn't projected on, so the other atoms' shares take in part of that weight.", "The d shell of La is wide enough to take in part of the neighbours' states, so its weight in the filled states can be too high.", "The f shell of La is empty in the free atom, so its count is mixed in from other states, and its weight in the filled states depends much on the projection.", "r²SCAN puts the empty f levels of La too low, so their share of the lowest empty states can be too high.", "These states are calculated without spin–orbit coupling, which would split Br 4p and Cs 5p.", "The remaining notes are on the crystal's structure and ground state.", "r²SCAN+rVV10 puts Cu's and Ag's filled d levels too high, so such a compound's gap is typically 1 to 2 eV too narrow, and can close."], "values": {"filled_shells": {"Cs 5p": {"electrons_per_atom": 6.0, "centre_eV": -6.94, "lower_mark_eV": -7.0, "upper_mark_eV": -6.8}, "Ag 4d": {"electrons_per_atom": 9.9, "centre_eV": -1.79, "lower_mark_eV": -3.0, "upper_mark_eV": -0.4}, "La 5d": {"electrons_per_atom": 1.6, "centre_eV": null, "lower_mark_eV": null, "upper_mark_eV": -1.0}, "La 4f": {"electrons_per_atom": 0.2, "centre_eV": -1.34, "lower_mark_eV": -2.5, "upper_mark_eV": -0.3}, "Br 4p": {"electrons_per_atom": 5.5, "centre_eV": -1.77, "lower_mark_eV": -3.0, "upper_mark_eV": -0.6}}, "shares_within_0.3_eV_of_the_valence_band_top_percent": {"Br 4p": 59, "Ag 4d": 37, "La 5d": 1, "La 4f": 1, "the rest": 2}, "shares_within_0.3_eV_of_the_conduction_band_bottom_percent": {"La 4f": 93, "La 5d": 3, "Br 4p": 1, "the rest": 2}, "shares_of_the_highest_filled_state_percent": {"Br 4p": 62, "Ag 4d": 34, "La 4f": 2, "the rest": 2}, "shares_of_the_lowest_empty_state_percent": {"La 5d": 52, "Br 4p": 2, "the rest": 46}}, "structure": {"cell": {"a": 9.297, "b": 12.946, "c": 10.72, "beta": 108.12}, "sites": [["Cs", "4e", 0, 0.3637, 0.25], ["Ag", "4e", 0, 0.6765, 0.25], ["La", "4a", 0, 0, 0], ["Br", "4e", 0, 0.0905, 0.25], ["Br", "8f", 0.1171, 0.2031, 0.6019], ["Br", "8f", 0.1882, 0.4262, 0.958]], "relaxed_in": "r²SCAN+rVV10", "starting_structure": "a calculated one from the Alexandria database"}, "ground_state": {"method": "r²SCAN+rVV10", "program": "our DFT code", "energy_above_hull_meV_per_atom": 86, "magnetic_order": "none"}, "notes_on_the_results": {"notes": ["Part of La 5d lies far down, among the s bands, which pull its lower mark down to −13.5 eV, and can pull its centre too, which comes out at −3.39 eV, so neither is given as a value.", "The highest energy at which Cs 5p holds most of the states is −6.86 eV, and the next band begins 3.45 eV above that."]}, "run_times": {"this_property": ["Our DFT code, r²SCAN+rVV10 single point with density of states (16 atoms, 48 k-points, 384-point k-mesh for the density of states): 92 s on 16 vCPUs (Intel Xeon)."]}}